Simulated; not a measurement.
{"formula": "BaLaZnRuO6", "space_group": "I-4", "property": "effective masses", "method": {"name": "r²SCAN without spin–orbit coupling or phonons, as the bare bands' conductivity masses, averaged over each edge's carriers at 300 K", "program": "The DFT code and BoltzTraP2 26.3.1"}, "notes": ["A carrier's mass is the harmonic mean over directions.", "The distance to the next band is the least at one k-point, among the states within 0.1 eV of the edge.", "The masses are averaged over magnetic domains.", "The moments are held in their order, which a real crystal may have lost at 300 K. Another order, even of nearly the same energy, can halve or double a heavy mass.", "The remaining notes are on the crystal's structure and ground state.", "r²SCAN can choose the wrong magnetic order, or give one to a crystal that really has none."], "caution": "Some of these results are doubtful; see the notes after them.", "structure": {"cell": {"a": 5.602, "c": 8.131}, "sites": [["Ba", "2a", 0, 0, 0], ["La", "2b", 0, 0, 0.5], ["Zn", "2c", 0, 0.5, 0.25], ["Ru", "2d", 0, 0.5, 0.75], ["O", "4f", 0, 0.5, 0.5089], ["O", "8g", 0.1961, 0.2112, 0.7329]], "relaxed_in": "r²SCAN", "starting_structure": "a calculated one from the Materials Project"}, "values": {"electron_mass_mₑ": 4.1, "electron_masses_by_direction_mₑ": {"in the ab plane": 4.9, "along c": 3.1}, "electron_density_of_states_mass_mₑ": 4.3, "effective_density_of_conduction_states_at_300_K_per_cm3": 2.2e+20, "distance_to_the_next_conduction_band_of_its_spin_eV": 0.08, "hole_mass_mₑ": 4.5, "hole_masses_by_direction_mₑ": {"in the ab plane": 5.7, "along c": 3.1}, "hole_density_of_states_mass_mₑ": 4.3, "effective_density_of_valence_states_at_300_K_per_cm3": 2.3e+20, "distance_to_the_next_valence_band_of_its_spin_eV": 0.01}, "ground_state": {"method": "r²SCAN", "program": "dft", "energy_above_hull_meV_per_atom": 21, "magnetic_order": "antiferromagnetic"}, "notes_on_the_results": {"notes": ["The gap of these bands, 1.34 eV, is well under HSE06's, 2.63, so their edges may be other states than the real ones, or have other shapes.", "The magnetic cell is twice as large as the crystal's primitive cell. That folds the bands, so the next band can be the same one, brought from another wavevector.", "The remaining notes are on the crystal's structure and ground state.", "Without a U, the gap in r²SCAN of a compound with moments on an open d shell can be several times too narrow.", "The ground state leaves out spin–orbit coupling, which is strong on Ru, and can change or remove the moments, and with them the order and any gap."], "on_the_method": {"known_error": "We have no test on magnets or on bands as narrow as its electrons' and holes', whose masses depend strongly on the functional, and whose real carriers often hop as small polarons."}}, "run_times": {"this_property": ["r²SCAN single point with band energies, 5 runs (20 atoms, 216 k-points, spin-polarised): from 50 s (bands at 67 k-points) to 2.5 min (bands at 320 k-points) on 16 vCPUs (AMD EPYC), summing to 9.1 min.", "BoltzTraP2, band interpolation and Boltzmann transport (20 atoms, 12 bands, 419 irreducible k-points): 7 s on 4 vCPUs (AMD EPYC).", "Together these used 2.4 vCPU-hours."]}}